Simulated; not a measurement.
{"formula": "Sr2Hf3O8", "space_group": "C2/m", "property": "surface energy and band edges", "of": {"face": "(1 0 0)", "termination": "Sr, with 4 O at 1.32 Å beneath it as cut"}, "method": {"name": "r²SCAN on a slab, with HSE06 for the band edges that are marked so", "program": "dft", "known_error": "In our tests on ten faces, ionisation energies were on average 0.4 eV off in HSE06 and 0.8 in r²SCAN, and up to 1.1 and 1.7 too low (MgO), and seven faces' affinities 0.3 and 0.4 eV off on average, and up to 0.9 and 1.2; the surface energy is untested."}, "notes": ["The cut breaks 16.9 Sr–O (2.59 to 2.63 Å) bonds per nm², for the two new faces together.", "The slab is bare and stoichiometric. A learned potential (PET-OMat) chose its cut and starting positions, from which r²SCAN relaxed it, with its middle held. A reconstruction may have been missed.", "The values leave out spin–orbit coupling.", "The remaining notes are on the crystal's structure and ground state.", "The gap in r²SCAN is typically 20 to 30% too narrow, by our tests."], "values": {"surface_energy_J_per_m2": 0.83, "ionisation_energy_eV": 3.63, "electron_affinity_eV": -1.22, "ionisation_energy_hse06_eV": 4.36, "electron_affinity_hse06_eV": -1.6, "tensile_surface_stress_averaged_over_directions_N_per_m": -0.7, "outer_atoms_move_out_from_slab_middle_A": {"Sr": -0.34}}, "structure": {"cell": {"a": 11.859, "b": 6.515, "c": 5.451, "beta": 110.71}, "sites": [["Sr", "4i", 0.2798, 0, 0.8409], ["Hf", "2a", 0, 0, 0], ["Hf", "4h", 0, 0.2629, 0.5], ["O", "4i", 0.0961, 0, 0.4071], ["O", "4i", 0.3969, 0, 0.5445], ["O", "8j", 0.1027, 0.2169, 0.8912]], "relaxed_in": "r²SCAN", "starting_structure": "a calculated one from the Alexandria database", "slab": {"atoms": 39, "thickness_A": 16.6, "surface_cell": {"a": 5.45, "b": 6.52, "gamma": 90.0}}}, "ground_state": {"method": "r²SCAN", "program": "dft", "energy_above_hull_meV_per_atom": 69, "magnetic_order": "none"}, "notes_on_the_results": {"notes": ["The slab's lowest empty level lies 1.5 eV below the crystal's conduction band. It isn't counted as a state of the face, since it is bound by under 0.7 eV, if at all, and so probably spreads into the vacuum."]}, "run_times": {"this_property": ["The learned potential PET-OMat, first guess at the structure, which DFT may not use (13 atoms): 7 s on 4 vCPUs (Intel Xeon).", "The learned potential PET-OMat, screening and relaxations of candidate slabs, 3 runs (at most 128 atoms): from 46 s (1 face) to 5.0 min (16 faces) on 16 vCPUs (Intel Xeon), summing to 7.1 min.", "r²SCAN relaxation in a fixed cell, 2 runs (cell with vacuum, 5 steps): 55 s (26 atoms, 9 k-points) and 60 s (52 atoms, 6 k-points) on 4 vCPUs.", "r²SCAN relaxation in a fixed cell, 4 runs (cell with vacuum): from 12 s (26 atoms, 9 k-points, 5 steps) to 42 s (78 atoms, 6 k-points, 6 steps) on 16 vCPUs (AMD EPYC), summing to 93 s.", "r²SCAN single point, 8 runs: from 7 s (13 atoms, 60 k-points) to 79 s (52 atoms, 9 k-points, cell with vacuum) on 4 vCPUs, summing to 3.4 min.", "r²SCAN single point, 4 runs (cell with vacuum): from 14 s (39 atoms, 16 k-points) to 34 s (78 atoms, 9 k-points) on 16 vCPUs (AMD EPYC), summing to 80 s.", "r²SCAN single point with band energies, 3 runs (cell with vacuum): from 35 s (39 atoms, 16 k-points, bands at 22 k-points) to 77 s (78 atoms, 9 k-points, bands at 20 k-points) on 16 vCPUs (AMD EPYC), summing to 2.5 min.", "r²SCAN single point with band energies, 2 runs (13 atoms, bands at 1 k-point): 4 s (30 k-points) and 6 s (48 k-points) on 4 vCPUs (AMD EPYC).", "HSE06 single point with band energies (13 atoms, 30 k-points, bands at 5 k-points): 17 s on 16 vCPUs (AMD EPYC).", "HSE06 single point, 3 runs (cell with vacuum): from 25 s (26 atoms, 6 k-points) to 88 s (52 atoms, 4 k-points) on 16 vCPUs (AMD EPYC), summing to 2.3 min.", "Together these used 4.4 vCPU-hours.", "These runs were for 3 cuts of its faces together."]}}